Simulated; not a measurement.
{"formula": "ScHf3N4", "space_group": "Pm-3m", "property": "surface energy and work function", "of": {"face": "(2 1 0)", "terminations": ["Hf2N2, with ScHfN2 at 1.01 Å beneath it as cut", "ScHfN2, with Hf2N2 at 1.01 Å beneath it as cut"]}, "method": {"name": "r²SCAN on a slab", "program": "dft", "known_error": "In our r²SCAN tests, work functions were 0.2 eV too low on average and up to 0.7 (37 faces of 16 crystals), and five elements' mean surface energies within 21% of measurement; compounds' are untested."}, "notes": ["The surface stress is rough: in our test on one face of a metal, it went from 0.8 to 1.9 N/m with the mesh and the thickness.", "The cut breaks 22.0 Hf–Hf (3.19 Å), 22.0 Sc–Hf (3.19 Å), 19.8 Hf–N (2.26 Å) and 6.6 Sc–N (2.26 Å) bonds per nm², for the two new faces together.", "The slab's two sides differ, so its energy and stress are their means, and any pair of numbers is in the order of the terminations.", "The slab is bare and stoichiometric. A learned potential (PET-OMat) chose its cut and starting positions, from which r²SCAN relaxed it, with its middle held. A reconstruction may have been missed, and no other thickness was tried.", "The values leave out spin–orbit coupling."], "values": {"mean_surface_energy_J_per_m2": 2.39, "work_function_eV": [2.54, 2.4], "mean_tensile_surface_stress_averaged_over_directions_N_per_m": 2.1, "outer_atoms_move_out_from_slab_middle_A": [{"Hf": -0.16, "N": -0.04}, {"Sc": -0.07, "Hf": -0.14, "N": -0.06}]}, "structure": {"cell": {"a": 4.513}, "sites": [["Sc", "1a", 0, 0, 0], ["Hf", "3c", 0, 0.5, 0.5], ["N", "1b", 0.5, 0.5, 0.5], ["N", "3d", 0.5, 0, 0]], "relaxed_in": "r²SCAN", "starting_structure": "a calculated one from the Alexandria database", "slab": {"atoms": 48, "thickness_A": 12.1, "surface_cell": {"a": 4.51, "b": 10.09, "gamma": 90.0}}}, "ground_state": {"method": "r²SCAN", "program": "dft", "energy_above_hull_meV_per_atom": 7, "magnetic_order": "none"}, "notes_on_the_results": {"notes": ["Another cut of this face gives 2.46 J/m², as the mean of its two sides."]}, "run_times": {"this_property": ["The learned potential PET-OMat, first guess at the structure, which DFT may not use (8 atoms): 10 s on 4 vCPUs (AMD EPYC).", "The learned potential PET-OMat, screening and relaxations of candidate slabs, 3 runs (at most 112 atoms): from 26 s to 41 s (both of those: 1 face) on 16 vCPUs (AMD EPYC), summing to 1.8 min.", "r²SCAN relaxation in a fixed cell (24 atoms, 64 k-points, cell with vacuum, 6 steps): 53 s on 4 vCPUs (Intel Xeon 6975P-C).", "r²SCAN single point, 2 runs: 14 s (8 atoms, 2,160 k-points) and 2.2 min (24 atoms, 144 k-points, cell with vacuum) on 4 vCPUs.", "r²SCAN relaxation in a fixed cell, 3 runs (cell with vacuum): from 48 s (32 atoms, 48 k-points, 6 steps) to 2.3 min (48 atoms, 32 k-points, 7 steps) on 16 vCPUs (AMD EPYC), summing to 5.1 min.", "r²SCAN single point, 3 runs (cell with vacuum): from 50 s (32 atoms, 108 k-points) to 2.4 min (48 atoms, 72 k-points) on 16 vCPUs (AMD EPYC), summing to 5.0 min.", "r²SCAN single point, 2 runs (8 atoms): 66 s (2,268 k-points) and 68 s (2,376 k-points) on 4 vCPUs (AMD EPYC).", "Together these used 3.5 vCPU-hours.", "These runs were for 4 cuts of its faces together."]}}